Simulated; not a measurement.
{"formula": "Pb3TcO6", "space_group": "Cmc2_1", "property": "orbital make-up of the electronic states", "method": {"name": "r²SCAN+rVV10, with Löwdin's projections of the states", "program": "our DFT code", "known_error": "In our tests on 61 crystals, our DFT code and VASP agreed within 0.05 eV on a centre and 1 point on a share nine times in ten, but another choice of orbitals often changes a share by 10 to 60% of itself, and typically moves a centre by 0.1 eV, or by 0.3 for an early metal's d and 0.7 for a metal's p."}, "notes": ["Our DFT code projects the states on free atoms' orbitals, made orthogonal by Löwdin's method, and our own script averages over energy, so counts and shares are approximate.", "A shell's centre is the mean energy of the middle 80% of its filled states, over all its element's atoms, and its marks are the means around their 10% and 90% points. Its count includes its share of the bonds, so a formally empty shell has one too.", "What a shell has below the lowest energy that is counted, as in the 2s bands of N, O and F, is left out, so its count can be short.", "Energies are from the valence-band top, and states are counted down to −12 eV, or −17 for Pb 6s. A shell may have gaps between its marks, so its centre is a mean and needn't be a level. Weight in a distant band can pull a mark far out, and the centre too.", "The shares of the highest filled and the lowest empty state are means over any states that are degenerate with them. Those within 0.3 eV can differ, since a flatter band nearby can outweigh that state.", "The rest of the states lies in shells that aren't named, such as most elements' outer s, or in no orbital, as between the atoms. Most metals' empty p shells aren't projected on, so their neighbours' counts and shares take in part of that weight.", "These states are calculated without spin–orbit coupling, which would split Pb 6p.", "The remaining notes are on the crystal's structure and ground state.", "Without a U, the gap in r²SCAN+rVV10 of a compound with moments on an open d shell can be several times too narrow.", "r²SCAN+rVV10 can choose the wrong magnetic order, or give one to a crystal that really has none."], "caution": "The crystal's structure or ground state is in some doubt; see the notes after the results.", "structure": {"cell": {"a": 9.265, "b": 12.756, "c": 5.995}, "sites": [["Pb", "4a", 0, 0.0962, 0], ["Pb", "8b", 0.2022, 0.4124, 0.0217], ["Tc", "4a", 0, 0.2932, 0.544], ["O", "4a", 0, 0.2621, 0.2602], ["O", "4a", 0, 0.4326, 0.5569], ["O", "8b", 0.1503, 0.2349, 0.679], ["O", "8b", 0.1617, 0.0108, 0.2556]], "relaxed_in": "r²SCAN+rVV10", "starting_structure": "a calculated one from the Open Quantum Materials Database"}, "values": {"filled_shells": {"Pb 6s": {"electrons_per_atom": 1.8, "centre_eV": -7.11, "lower_mark_eV": -9.0, "upper_mark_eV": -2.0}, "Pb 6p": {"electrons_per_atom": 1.0, "centre_eV": -4.3, "lower_mark_eV": -7.2, "upper_mark_eV": -2.0}, "Tc 4d": {"electrons_per_atom": 4.5, "centre_eV": -6.33, "lower_mark_eV": -7.7, "upper_mark_eV": -1.5}, "O 2p": {"electrons_per_atom": 4.8, "centre_eV": -4.53, "lower_mark_eV": -7.4, "upper_mark_eV": -2.3}}, "shares_within_0.3_eV_of_the_valence_band_top_percent": {"Tc 4d": 47, "O 2p": 43, "Pb 6p": 6, "Pb 6s": 1, "the rest": 2}, "shares_within_0.3_eV_of_the_conduction_band_bottom_percent": {"Tc 4d": 48, "O 2p": 42, "Pb 6p": 6, "Pb 6s": 2, "the rest": 3}, "shares_of_the_highest_filled_state_percent": {"Tc 4d": 48, "O 2p": 45, "Pb 6p": 4, "Pb 6s": 1, "the rest": 1}, "shares_of_the_lowest_empty_state_percent": {"Tc 4d": 50, "O 2p": 34, "Pb 6p": 11, "the rest": 4}}, "ground_state": {"method": "r²SCAN+rVV10", "program": "our DFT code", "energy_above_hull_meV_per_atom": 58, "magnetic_order": "antiferromagnetic"}, "notes_on_the_results": {"notes": ["The remaining notes are on the crystal's structure and ground state.", "The ground state's band edges weren't searched for again with spin–orbit coupling, so its gap with that may be too wide."]}, "run_times": {"this_property": ["Our DFT code, r²SCAN+rVV10 single point with density of states (40 atoms, 60 k-points, 300-point k-mesh for the density of states, spin-polarised): 3.9 min on 16 vCPUs (AMD EPYC)."]}}